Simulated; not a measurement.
{"formula": "K2Tl2OsO6", "space_group": "C2/m", "property": "effective masses", "method": {"name": "r²SCAN without spin–orbit coupling or phonons, as the bare bands' conductivity masses, averaged over each edge's carriers at 300 K", "program": "The DFT code and BoltzTraP2 26.3.1", "known_error": "We have no test on the edges of a gap that may lie between d levels, whose masses depend strongly on the functional."}, "notes": ["A carrier's mass is the harmonic mean over directions.", "The distance to the next band is the least at one k-point, among the states within 0.1 eV of the edge.", "Spin–orbit coupling on its heavy atoms can change the masses markedly.", "Coordinates of k are in the reciprocal axes of the conventional cell."], "values": {"electron_mass_mₑ": 0.75, "electron_masses_by_direction_mₑ": {"at 2° from c": 0.27, "at 2° from the normal to the bc plane": 3.5, "along b": 14}, "electron_density_of_states_mass_mₑ": 2.7, "effective_density_of_conduction_states_at_300_K_per_cm3": 1.1e+20, "conduction_bottom_at": "zone-boundary point k = (0.5, 0.5, 0)", "distance_to_the_next_conduction_band_eV": 0.26, "hole_mass_mₑ": 0.33, "hole_masses_by_direction_mₑ": {"at 4° from c": 0.14, "along b": 0.82, "at 4° from the normal to the bc plane": 1.7}, "hole_density_of_states_mass_mₑ": 0.52, "effective_density_of_valence_states_at_300_K_per_cm3": 9.5e+18, "valence_top_at": "Γ", "distance_to_the_next_valence_band_eV": 0.86}, "structure": {"cell": {"a": 6.536, "b": 10.741, "c": 6.057, "beta": 105.24}, "sites": [["K", "4g", 0, 0.3446, 0], ["Tl", "4h", 0, 0.1624, 0.5], ["Os", "2a", 0, 0, 0], ["O", "4i", 0.1673, 0, 0.7818], ["O", "8j", 0.1699, 0.1217, 0.1689]], "relaxed_in": "r²SCAN", "starting_structure": "a calculated one from the Alexandria database"}, "ground_state": {"method": "r²SCAN", "program": "dft", "energy_above_hull_meV_per_atom": 36, "magnetic_order": "none"}, "notes_on_the_results": {"notes": ["The remaining notes are on the crystal's structure and ground state.", "At its size, the gap in r²SCAN is typically 20 to 40% too narrow, by our tests, and can be under half the real one."]}, "run_times": {"this_property": ["r²SCAN single point with band energies, 5 runs (11 atoms, 5×5×5 k-mesh): from 8 s (bands at 88 k-points) to 17 s (bands at 261 k-points) on 16 vCPUs (Intel Xeon), summing to 64 s.", "BoltzTraP2, band interpolation and Boltzmann transport (11 atoms, 3 bands, 598 irreducible k-points): 6 s on 4 vCPUs (AMD EPYC).", "Together these used 17 vCPU-minutes."]}}